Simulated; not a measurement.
{"formula": "K2AgUCl8", "space_group": "P2/m", "property": "refractive index and optical absorption", "method": {"name": "r²SCAN+U by independent particles, moved to HSE06's gap, without excitons, local fields, phonons or spin–orbit coupling", "program": "dft", "known_error": "We have no test on magnets, and in our tests on 54 other crystals with direct gaps over 1.2 eV, it missed the refractive index measured below the gap by 3% on average."}, "notes": ["Spin–orbit coupling, which is left out, splits a partly filled f shell, and may change the gap and this spectrum markedly.", "The onsets share the error of HSE06's gap. We have no test on such magnets, and in our tests on four magnetic dioxides of actinides HSE06 missed the measured gap by 0.3 eV on average.", "Coordinates of k are in the reciprocal axes of the conventional cell.", "The remaining notes are on the crystal's structure and ground state.", "The ground state's moments on uranium are the spins alone, without the orbital moments that spin–orbit coupling brings. The real moments on uranium, and their order, may be quite different, or they may vanish.", "In our tests on UO₂, CeO₂ and CeF₃, the gap in r²SCAN+U was about 1 to 3 eV too narrow (against the measured gaps in Chen and Kaltsoyannis, J. Phys. Chem. C 126, 11426, 2022; Lukens et al., Chemical Science, 2023; and Itoh et al., Journal of Luminescence, 2009).", "With spin–orbit coupling a gap in r²SCAN+U is usually too narrow, so it needn't be nearer the real one than the gap without.", "r²SCAN+U can choose the wrong magnetic order, or give one to a crystal that really has none."], "caution": "Some of these results are doubtful; see the notes after them.", "structure": {"cell": {"a": 6.415, "b": 9.634, "c": 6.638, "beta": 96.1}, "sites": [["K", "2i", 0, 0.2303, 0], ["Ag", "1g", 0.5, 0, 0.5], ["U", "1h", 0.5, 0.5, 0.5], ["Cl", "2m", 0.2539, 0, 0.2099], ["Cl", "2n", 0.262, 0.5, 0.1649], ["Cl", "4o", 0.2781, 0.3112, 0.6331]], "relaxed_in": "r²SCAN+U (U = 1 eV on uranium)", "starting_structure": "a calculated one from the Alexandria database"}, "values": {"refractive_index_at_long_wavelengths": 1.71, "electronic_permittivity": 2.91, "refractive_index_at_589_nm": 2.03, "refractive_index_at_589_nm_by_polarisation": {"at 42° from c": 1.7, "at 48° from a": 1.77, "along b": 2.63}, "birefringence_at_long_wavelengths": 0.097, "birefringence_at_589_nm": 0.922, "abbe_number": null, "onset_of_direct_absorption_at_1_per_μm_eV": 2.07, "onset_above_band_gap_eV": 0.08, "onset_of_direct_absorption_at_10_per_μm_eV": 4.04, "direct_absorption_at_589_nm_per_μm": 5.2, "efficiency_of_an_ideal_solar_cell_0.5_μm_thick_by_direct_absorption_percent": 16.0}, "ground_state": {"method": "r²SCAN+U", "program": "dft", "energy_above_hull_meV_per_atom": 46, "magnetic_order": "ferromagnetic", "kind_of_order_is_decided_in_this_method": false}, "notes_on_the_results": {"notes": ["Every transition is moved up by 1.11 eV, which makes the least direct gap 2.00 eV, as in HSE06. That is also its band gap, to within 0.02 eV.", "The transition across r²SCAN+U's least direct gap, at the zone-boundary point k = (0.5, 0.5, 0), is forbidden or nearly so: its Kane energy 2|p|²/m is under 0.01 eV. No transition at that point up to 3.0 eV higher has a mean Kane energy of 1 eV.", "Some polarisation reaches 1 per μm at 2.06 eV, and each has done so by 3.30 eV. But they don't all reach it at once until 3.76 eV.", "Up to 9 eV, the mean ε₂, smoothed by 0.1 eV, has 6 peaks, of which the lowest in energy and the most prominent are 0.69 at 2.2 eV, 1.6 at 4.5 eV, 2.8 at 6.2 eV and 3.2 at 8.2 eV.", "Light of 589 nm lies above the direct gap, so the index there is the real part of a complex one, which we haven't tested and which can change fast with the wavelength. The mean index doesn't rise from 656 nm to 486, where it is 1.80 and 1.68, so it has no Abbe number.", "The mean indices, the absorption, its onsets and the efficiency are from n and k averaged over the three principal polarisations, whose permittivities are the eigenvalues of the complex tensor. The electronic permittivity is the mean of those eigenvalues in the static limit, and so needn't be the mean index squared. At 589 nm the three polarisations have indices of 1.70, 1.77 and 2.63, and coefficients 4πk/λ of 0.09, 0.44 and 15 per μm. The onsets that are given for single polarisations are for linear ones, which needn't be these. Where the polarisations differ much, a real film or powder can be far from their mean, depending on its grains' size and orientation.", "Sunlight (AM1.5G) offers 14.9 mA/cm² above the band gap of 1.99 eV, of which a film 500 nm thick on a mirror, with no reflection at its front, absorbs 10.3. With only the radiative loss of a perfect absorber with that gap, a film's efficiency would be 16.0%. That is as uncertain as the absorption near the edge.", "The shift exceeds the gap that it corrects, so the strength of the absorption near the edge is uncertain. Where that absorption is strong, the index is uncertain too, even at long wavelengths. In a magnet one shift for all transitions is crude, and those within an ion's own shell, which colour many such crystals, are missing. With uranium, spin–orbit coupling could lower the edge by anything from almost nothing to about 1.2 eV, and no value from this spectrum is corrected for that. If p, d or f levels of uranium form a band edge, spin–orbit coupling mixes them, which can brighten a weak or forbidden transition, though not one that parity forbids, and can shrink the spread between polarisations. r²SCAN+U misplaces the f levels of uranium, so the transitions from or to them are unreliable.", "The remaining notes are on the crystal's structure and ground state.", "The magnetic order is undecided, since the lowest states are too close to rank with confidence."]}, "run_times": {"this_property": ["HSE06 single point with band energies, 2 runs (12 atoms, 24 k-points, bands at 6 k-points, spin-polarised): 4.5 to 5.7 min each on 16 vCPUs (Intel Xeon).", "PBEsol+U single point, 2 runs (12 atoms, 8 k-points, spin-polarised): 16 s each on 4 vCPUs (Intel Xeon).", "PBEsol+U search for the lowest filling of the orbitals (12 atoms, 8 k-points, spin-polarised, light settings): 2.8 min on 4 vCPUs (Intel Xeon).", "r²SCAN+U single point with independent-particle optics, 2 runs (12 atoms, 96 k-points, spin-polarised): 73 s (1 k-point for the optics, 33 empty bands) and 5.5 min (82 empty bands, k·p interpolation between the k-points) on 16 vCPUs.", "Together these used 4.8 vCPU-hours."]}}